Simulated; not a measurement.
{"material": "amorphous SiO₂/largely crystalline HfO₂ with an oxide layer of 75% Sn and 25% Ag", "family": "dipole layers between amorphous silica and largely crystalline hafnia", "design": {"dopant": "Sn", "codopant": "Ag", "share": 25}, "added_cations_1e14_per_cm2": {"Ag": 1.81, "Sn": 5.44}, "method": "Learned potentials made this structure. NEP89 quenched the two films, and PET-MAD relaxed them, and then, with every mass set to 25 u, melted the middle of the stack at 5000 K, held it at 3200 K for 4.5 ps, cooled it to 1400 K in 9 ps and then to 100 K, and relaxed it. r²SCAN at 500 eV (PAW, Γ point, dipole correction) then relaxed it for up to 12 steps, towards 0.12 eV/Å. Atoms tagged 0 stayed where the potentials put them, and those tagged 2 moved as one body. The undoped stacks' and crystalline oxides' values were calculated beforehand in the DFT code, with the same PAW files. A threshold shift is the vacuum step of a blank, which is the same stack with a layer of HfO₂, less this stack's.", "check_against_measurements": "This method missed its check: for six elements, differences between mean shifts were 0.32 V off, where 0.25 was allowed and predicting no change gives 0.44. That supports a large change's direction, and not its size. The other quantities are unchecked. No measured shift was compared for Ag. No measured shift was compared for Sn.", "limits": "There is no silicon channel, gate metal or fixed charge, and the layer was put at the interface by hand. The potentials have no explicit long-range electrostatics. PET-MAD's energies favour large dipoles more than r²SCAN's do, so it probably exaggerates differences between layers. The slab's free faces can set its gap. The melt's height is fixed by an assumed volume for each oxide, which the added thickness mostly repeats.", "note": "This is one small glass. Its step scatters from glass to glass by 0.6 to 1.2 V, depending on the layer, so only the mean of many is a prediction. A state's shares are as the DFT code divides it among the atoms, and another division would give other shares.", "zero_of_the_shifts": "The blank only adds HfO₂ to HfO₂, which should shift nothing, yet its vacuum step lies 0.26 ± 0.05 V from that of the stack with no layer, for an unknown cause. So the zero of these shifts is unsure by about that much, and those from the blank were mostly more negative than the measured ones. This layer's mean shift is negative from the blank and positive from the stack with no layer, so the calculation doesn't show which way it moves a threshold.", "threshold_shift_of_all_cells_V": {"mean": -0.268, "standard_error": 0.071, "cells": 116, "mean_from_the_stack_with_no_layer": 0.018}, "r2SCAN": {"vacuum_step_hafnia_less_silica_eV": -1.093, "slab_gap_eV": 1.929, "highest_filled_state_shares": {"Si": 0.02, "O": 0.42, "Hf": 0.01, "Ag": 0.55, "Sn": 0.01}, "lowest_empty_state_shares": {"Si": 0.03, "O": 0.57, "Hf": 0.03, "Ag": 0.04, "Sn": 0.34}, "threshold_shift_V": -0.882, "largest_force_left_eV_per_angstrom": 0.096, "dopants": {"Ag": {"effective_coordination_number": 2.42, "oxygen_bond_angstrom": 2.228, "share_of_its_oxygens_on_Si": 0.2, "share_of_its_oxygens_on_Hf": 0.6}, "Sn": {"effective_coordination_number": 5.22, "oxygen_bond_angstrom": 2.059, "share_of_its_oxygens_on_Si": 0.48, "share_of_its_oxygens_on_Hf": 0.43}}, "Si_O_Si_bridges": 42, "oxygens_on_one_Si": 12, "O_O_bonds": 0}, "structure_from_the_learned_potentials": {"cell_angstrom": [10.5, 10.5, 29.0], "elements": "Si Si O O O Si O Si Si O O Si O O Si O O O O O O Si O O Si Si Si Si O O O Si O O O O Si O Si O O O O O Si O O O Si O O Si O Si O O Si O O O Si O Si O O O O O Si O Si O O O O Hf O Hf O Hf O O Hf O Hf Hf O O Hf O O O Hf O Hf O Hf O O O Hf O Hf O Hf Hf O Hf O O O O O O O O O O O O Hf O O O O Hf Hf O O Hf O O O Hf Hf Hf O Hf O O Hf O O O O O Ag Sn O O O Sn O Sn O O O O O O Sn O Sn Ag Sn", "tags": "011011000100011110110110101111011001110111111100100100111010000011000100212111112222122221121212211111221112212111212121221212121222212221112211111111111111111111111", "positions_angstrom": [[5.265, 9.789, 6.189], [7.626, 5.689, 9.305], [0.327, 6.888, 15.227], [4.364, 3.748, 6.594], [8.604, 4.908, 10.34], [9.595, 6.753, 16.207], [2.082, 4.79, 7.245], [4.171, 7.804, 8.203], [0.012, 1.104, 6.916], [4.594, 0.715, 11.892], [4.382, 6.175, 7.922], [0.307, 8.926, 5.925], [2.952, 1.602, 7.399], [0.882, 2.874, 13.784], [10.036, 7.738, 10.985], [7.56, 4.286, 13.176], [8.778, 7.773, 12.006], [5.263, 8.869, 7.567], [0.294, 3.779, 11.381], [10.121, 6.862, 17.8], [6.665, 4.502, 8.715], [4.504, 7.822, 11.349], [1.792, 2.93, 9.118], [0.81, 10.486, 6.028], [1.378, 9.652, 15.293], [8.231, 9.89, 6.162], [1.855, 9.112, 12.471], [7.207, 7.387, 11.941], [4.546, 6.295, 11.856], [1.986, 0.205, 12.373], [0.596, 0.721, 8.414], [6.498, 3.253, 12.528], [2.519, 4.78, 12.43], [3.448, 6.298, 5.553], [4.139, 8.991, 5.263], [7.291, 10.175, 14.622], [3.059, 0.988, 11.474], [6.584, 2.974, 10.924], [2.056, 1.378, 8.732], [3.28, 8.515, 12.079], [9.376, 8.371, 9.676], [1.484, 8.762, 13.971], [6.919, 6.652, 10.467], [6.769, 1.875, 13.381], [10.199, 4.814, 10.308], [2.614, 2.497, 11.71], [1.498, 8.148, 5.134], [10.365, 4.466, 8.721], [1.509, 3.452, 12.423], [6.758, 9.815, 5.503], [2.825, 8.132, 7.344], [5.72, 3.511, 9.633], [8.307, 6.558, 8.014], [2.994, 7.885, 5.736], [4.195, 7.994, 9.781], [2.857, 0.607, 9.898], [4.046, 4.753, 11.826], [8.932, 0.849, 6.553], [0.706, 8.684, 11.465], [9.318, 9.075, 5.235], [3.603, 5.219, 6.814], [0.397, 2.699, 6.806], [4.455, 2.186, 7.201], [5.073, 0.924, 6.364], [4.401, 4.23, 10.3], [0.229, 6.305, 10.688], [5.297, 2.321, 8.6], [10.45, 8.149, 7.343], [1.056, 3.74, 7.914], [5.961, 8.512, 11.801], [9.045, 8.014, 8.172], [8.076, 9.159, 7.595], [2.025, 5.647, 23.807], [7.344, 4.358, 18.309], [9.021, 5.647, 23.803], [8.907, 8.436, 18.583], [1.802, 6.997, 19.693], [3.736, 5.887, 19.727], [5.933, 6.44, 15.756], [7.295, 0.671, 19.709], [9.014, 2.838, 23.863], [2.02, 0.397, 23.813], [0.272, 1.689, 23.441], [0.276, 0.435, 21.857], [9.021, 3.18, 18.137], [9.027, 9.526, 22.343], [9.026, 0.398, 23.814], [0.271, 3.162, 22.054], [3.773, 6.937, 23.439], [5.614, 1.87, 19.885], [9.043, 7.064, 20.076], [5.522, 8.087, 23.866], [7.275, 5.806, 19.782], [5.518, 0.397, 23.799], [2.108, 8.584, 18.511], [7.281, 0.43, 21.857], [2.024, 4.275, 22.336], [9.032, 1.809, 19.612], [2.042, 4.518, 20.127], [1.996, 1.803, 19.91], [5.521, 3.296, 18.368], [5.482, 9.836, 20.21], [9.018, 4.272, 22.337], [7.259, 5.683, 21.857], [0.137, 5.768, 19.693], [3.803, 0.802, 19.756], [0.204, 4.307, 18.253], [5.516, 4.277, 22.34], [2.025, 2.839, 23.864], [7.076, 1.819, 17.786], [2.023, 8.089, 23.865], [2.437, 0.462, 15.31], [2.098, 9.798, 20.157], [3.83, 2.097, 18.135], [7.277, 8.408, 22.054], [0.477, 1.765, 17.877], [5.518, 5.645, 23.817], [9.041, 9.835, 20.221], [3.761, 0.428, 21.852], [9.008, 4.499, 20.202], [5.524, 9.518, 22.336], [5.515, 2.837, 23.864], [5.49, 6.961, 20.148], [3.774, 8.404, 22.046], [5.552, 8.891, 16.734], [3.768, 1.688, 23.433], [2.069, 3.223, 18.375], [3.77, 3.151, 22.038], [8.544, 8.05, 16.202], [7.272, 6.936, 23.441], [0.276, 8.408, 22.044], [0.277, 5.684, 21.852], [7.265, 3.157, 22.044], [0.29, 0.594, 19.639], [0.276, 6.941, 23.435], [2.025, 9.525, 22.337], [3.777, 5.68, 21.855], [5.599, 8.426, 18.725], [2.196, 8.778, 16.431], [3.751, 9.972, 18.186], [7.268, 1.691, 23.435], [9.028, 8.087, 23.866], [6.317, 3.512, 15.9], [5.473, 4.479, 20.108], [0.243, 9.481, 18.352], [0.011, 0.004, 15.44], [1.312, 5.108, 15.49], [5.604, 0.207, 13.491], [9.075, 2.405, 16.085], [7.201, 7.219, 18.349], [3.811, 4.609, 18.119], [6.708, 8.252, 15.221], [5.009, 3.885, 12.824], [0.601, 1.927, 15.612], [3.828, 7.392, 18.298], [4.788, 9.091, 14.349], [7.027, 6.958, 13.531], [7.322, 9.726, 18.374], [8.758, 5.368, 15.959], [5.185, 1.078, 15.392], [4.06, 10.064, 16.125], [1.909, 3.262, 16.3], [7.091, 5.086, 14.93], [3.763, 6.093, 16.179], [7.16, 1.665, 15.697]]}, "structure_after_r2SCAN": {"cell_angstrom": [10.5, 10.5, 29.0], "elements": "Si Si O O O Si O Si Si O O Si O O Si O O O O O O Si O O Si Si Si Si O O O Si O O O O Si O Si O O O O O Si O O O Si O O Si O Si O O Si O O O Si O Si O O O O O Si O Si O O O O Hf O Hf O Hf O O Hf O Hf Hf O O Hf O O O Hf O Hf O Hf O O O Hf O Hf O Hf Hf O Hf O O O O O O O O O O O O Hf O O O O Hf Hf O O Hf O O O Hf Hf Hf O Hf O O Hf O O O O O Ag Sn O O O Sn O Sn O O O O O O Sn O Sn Ag Sn", "tags": "011011000100011110110110101111011001110111111100100100111010000011000100212111112222122221121212211111221112212111212121221212121222212221112211111111111111111111111", "positions_angstrom": [[5.265, 9.789, 6.189], [7.63, 5.687, 9.293], [0.168, 6.703, 14.948], [4.364, 3.748, 6.594], [8.599, 4.909, 10.338], [9.532, 6.613, 16.045], [2.082, 4.79, 7.245], [4.171, 7.804, 8.203], [0.012, 1.104, 6.916], [4.622, 0.68, 11.798], [4.382, 6.175, 7.922], [0.307, 8.926, 5.925], [2.952, 1.602, 7.399], [0.831, 2.783, 13.681], [10.025, 7.773, 10.962], [7.586, 4.157, 13.168], [8.784, 7.812, 12.002], [5.263, 8.869, 7.567], [0.325, 3.8, 11.338], [10.131, 6.766, 17.603], [6.665, 4.502, 8.715], [4.504, 7.78, 11.34], [1.798, 2.93, 9.113], [0.81, 10.486, 6.028], [1.26, 9.548, 15.164], [8.231, 9.89, 6.162], [1.834, 9.09, 12.379], [7.225, 7.386, 11.907], [4.571, 6.259, 11.852], [2.046, 0.175, 12.368], [0.596, 0.721, 8.414], [6.51, 3.159, 12.495], [2.546, 4.73, 12.438], [3.448, 6.298, 5.553], [4.139, 8.991, 5.263], [7.238, 10.003, 14.486], [3.081, 0.962, 11.435], [6.601, 2.928, 10.889], [2.056, 1.378, 8.732], [3.24, 8.445, 12.016], [9.316, 8.385, 9.674], [1.354, 8.684, 13.826], [6.931, 6.669, 10.44], [6.742, 1.749, 13.309], [10.196, 4.835, 10.297], [2.634, 2.47, 11.666], [1.498, 8.148, 5.134], [10.365, 4.466, 8.721], [1.518, 3.413, 12.376], [6.758, 9.815, 5.503], [2.825, 8.132, 7.344], [5.733, 3.5, 9.626], [8.307, 6.558, 8.014], [2.994, 7.885, 5.736], [4.226, 7.981, 9.774], [2.85, 0.577, 9.872], [4.069, 4.714, 11.83], [8.932, 0.849, 6.553], [0.707, 8.759, 11.313], [9.318, 9.075, 5.235], [3.603, 5.219, 6.814], [0.397, 2.699, 6.806], [4.455, 2.186, 7.201], [5.073, 0.924, 6.364], [4.417, 4.211, 10.298], [0.208, 6.334, 10.671], [5.297, 2.321, 8.6], [10.45, 8.149, 7.343], [1.056, 3.74, 7.914], [5.956, 8.51, 11.792], [9.045, 8.014, 8.172], [8.076, 9.159, 7.595], [1.914, 5.481, 23.608], [7.228, 4.203, 18.134], [8.91, 5.481, 23.605], [8.814, 8.288, 18.393], [1.708, 6.84, 19.531], [3.631, 5.734, 19.537], [5.813, 6.296, 15.606], [7.191, 0.514, 19.52], [8.903, 2.672, 23.664], [1.909, 0.231, 23.614], [0.161, 1.523, 23.242], [0.165, 0.269, 21.659], [8.92, 3.061, 17.996], [8.916, 9.36, 22.145], [8.915, 0.232, 23.616], [0.16, 2.996, 21.856], [3.662, 6.771, 23.24], [5.508, 1.706, 19.688], [8.949, 6.897, 19.863], [5.412, 7.921, 23.668], [7.164, 5.648, 19.59], [5.407, 0.231, 23.601], [1.982, 8.415, 18.326], [7.17, 0.264, 21.658], [1.913, 4.109, 22.137], [8.933, 1.652, 19.428], [1.944, 4.361, 19.937], [1.883, 1.647, 19.72], [5.406, 3.139, 18.173], [5.366, 9.677, 20.015], [8.907, 4.106, 22.139], [7.148, 5.517, 21.658], [0.048, 5.623, 19.506], [3.693, 0.641, 19.566], [0.103, 4.17, 18.07], [5.405, 4.111, 22.141], [1.914, 2.673, 23.665], [6.993, 1.653, 17.616], [1.912, 7.923, 23.666], [2.325, 0.348, 15.215], [1.993, 9.633, 19.967], [3.721, 1.936, 17.945], [7.166, 8.242, 21.856], [0.381, 1.627, 17.681], [5.407, 5.479, 23.619], [8.936, 9.672, 20.027], [3.65, 0.262, 21.653], [8.907, 4.332, 19.991], [5.413, 9.352, 22.137], [5.404, 2.671, 23.665], [5.387, 6.801, 19.966], [3.663, 8.238, 21.848], [5.455, 8.754, 16.574], [3.657, 1.522, 23.234], [1.982, 3.082, 18.204], [3.659, 2.985, 21.84], [8.473, 7.903, 16.067], [7.161, 6.77, 23.242], [0.165, 8.242, 21.846], [0.166, 5.518, 21.653], [7.154, 2.991, 21.846], [0.183, 0.444, 19.454], [0.165, 6.775, 23.236], [1.914, 9.359, 22.139], [3.666, 5.514, 21.657], [5.495, 8.26, 18.551], [2.065, 8.616, 16.256], [3.617, 9.822, 17.993], [7.158, 1.525, 23.236], [8.917, 7.921, 23.668], [6.179, 3.357, 15.799], [5.365, 4.317, 19.917], [0.136, 9.36, 18.16], [-0.104, -0.097, 15.284], [1.199, 4.967, 15.293], [5.592, 0.033, 13.358], [8.968, 2.302, 15.911], [7.099, 7.062, 18.161], [3.714, 4.456, 17.939], [6.633, 8.098, 15.102], [5.04, 3.836, 12.809], [0.503, 1.811, 15.493], [3.72, 7.245, 18.121], [4.685, 8.963, 14.209], [7.016, 6.862, 13.442], [7.223, 9.567, 18.19], [8.669, 5.222, 15.928], [5.111, 0.925, 15.228], [3.959, 9.92, 15.956], [1.817, 3.158, 16.148], [7.015, 4.929, 14.896], [3.623, 5.965, 15.966], [7.069, 1.534, 15.548]]}, "run_times": ["melt and quench of 2 cells with the learned potential PET-MAD, 64 runs (165 atoms): 2,189 to 5,012 s each on 4 vCPUs (AMD EPYC, Intel Xeon).", "r²SCAN relaxation, 127 runs (165 atoms): 136 to 1,533 s each on 16 vCPUs (AMD EPYC, Intel Xeon).", "HSE06 single point, 4 runs (165 atoms): 758 to 1,166 s each on 16 vCPUs (Intel Xeon)."]}